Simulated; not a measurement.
{"formula": "Tl2WO4", "space_group": "P-3m1", "property": "spin–orbit splittings at the band edges", "method": {"name": "r²SCAN with spin–orbit coupling", "program": "dft", "known_error": "In our tests on 11 semiconductors with no atom heavier than tellurium, r²SCAN's split-off energies were typically 5% under the measured ones (in Carrier and Wei, arXiv:cond-mat/0403409), while its gaps are usually too narrow, and its spin splittings have had only one test against measurement (Sakano et al., arXiv:1205.3005)."}, "notes": ["The bands, and so the gap, were made self-consistent with spin–orbit coupling, with no atom moved.", "The crystal has an inversion, which with time reversal keeps every level twofold, so no band's spins are split.", "Coordinates of k are in the reciprocal axes of the conventional cell.", "The remaining notes are on the crystal's structure and ground state.", "A real form can lie above another if it is made at high pressure or temperature. DFT can also misrank two forms, as r²SCAN puts rutile above anatase, and hcp Co above bcc.", "In a wide-gap oxide of Ti, V, Nb, Ta, Mo or W, the gap in r²SCAN is typically 0 to 15% below the measured edge of absorption, by our tests.", "With spin–orbit coupling a gap in r²SCAN is usually too narrow, so it needn't be nearer the real one than the gap without."], "caution": "The crystal's structure or ground state is in some doubt; see the notes after the results.", "structure": {"cell": {"a": 6.226, "c": 8.34}, "sites": [["Tl", "1a", 0, 0, 0], ["Tl", "1b", 0, 0, 0.5], ["Tl", "2d", "1/3", "2/3", 0.1805], ["W", "2d", "1/3", "2/3", 0.6826], ["O", "2d", "1/3", "2/3", 0.4683], ["O", "6i", 0.1786, 0.8214, 0.7566]], "relaxed_in": "r²SCAN", "starting_structure": "a calculated one from the Materials Project"}, "values": {"r²SCAN_gap_without_the_coupling_eV": 3.58, "r²SCAN_gap_with_the_coupling_eV": 3.37, "valence_top_at": "K", "conduction_bottom_at": "near k = (0.24, 0.24, 0.5)", "valence_spin_splitting_meV": 0, "valence_spin_splitting_coefficient_α_eV_Å": 0, "conduction_spin_splitting_meV": 0, "conduction_spin_splitting_coefficient_α_eV_Å": 0}, "ground_state": {"method": "r²SCAN", "program": "dft", "energy_above_hull_meV_per_atom": 10, "magnetic_order": "none"}, "notes_on_the_results": {"notes": ["Without the coupling, neither edge is a threefold level that lies clear of the other bands, so no split-off energy is given.", "The remaining notes are on the crystal's structure and ground state.", "The crystal lies 10 meV per atom above another structure of this formula, one built by analogy with a form of Tl₂MoO₄, in space group C2."]}, "run_times": {"this_property": ["r²SCAN+SOC single point with band energies (14 atoms, 36 k-points, with a search for the band edges over many further k-points): 12 s on 16 vCPUs (AMD EPYC)."]}}